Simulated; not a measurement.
{"formula": "Pd5AgAs2", "space_group": "Immm", "property": "electric field gradients and quadrupole couplings", "method": {"name": "r²SCAN", "program": "dft", "known_error": "In our tests on 74 crystals, 83 quadrupole couplings of various elements lay typically 10% from the measured ones, and within 25% four times in five, though small ones can be far off."}, "notes": ["The gradients are for atoms at rest. Vzz is the tensor's principal value of largest size. A coupling is the size of eQVzz/h, for the isotope's tabulated quadrupole moment Q (Stone, IAEA, INDC(NDS)-0833, 2021). A site's number counts its element's sites in the structure's order."], "caution": "Some of these results are doubtful; see the notes after them.", "values": {"sites": {"Pd1": {"Vzz_1e21_V_per_m2": null}, "Pd2": {"Vzz_1e21_V_per_m2": null}, "Ag": {"Vzz_1e21_V_per_m2": 4.41, "asymmetry": 0.24}, "As": {"Vzz_1e21_V_per_m2": -11.2, "asymmetry": 0.64, "Vzz_axis": "along c (towards a neighbouring Pd)", "isotope": "75As", "quadrupole_coupling_size_MHz": 83.8, "highest_NQR_line_MHz": 44.7}}}, "structure": {"cell": {"a": 3.74, "b": 6.003, "c": 11.81}, "sites": [["Pd", "2a", 0, 0, 0], ["Pd", "8l", 0, 0.2528, 0.3678], ["Ag", "2d", 0.5, 0, 0.5], ["As", "4i", 0, 0, 0.2061]], "relaxed_in": "r²SCAN", "starting_structure": "a calculated one from the Alexandria database"}, "ground_state": {"method": "r²SCAN", "program": "dft", "energy_above_hull_meV_per_atom": 60, "magnetic_order": "none"}, "notes_on_the_results": {"notes": ["In 10²¹ V/m², Vzz comes out as +4.09 (asymmetry 0.83) at Pd1 and −2.51 (asymmetry 0.09) at Pd2. That isn't given as a value, since it's what is left of large parts that cancel, on which our codes have disagreed.", "By Löwdin's projections, As's p orbital along the axis of Vzz holds 1.25 electrons, and the two across it 1.11 each on average. These counts move charge from anions to cations, so they compare only between sites with like neighbours, and to about 0.03 electron. In our tests an imbalance of under 0.2 electron followed the gradient poorly.", "At Ag, a coarser mesh of k-points may change the gradient by up to a quarter, or by 0.04 × 10²¹ V/m² where it is small.", "Where the asymmetry is near 1, Vzz's sign and axis say little.", "The remaining notes are on the crystal's structure and ground state.", "The crystal's relaxation moved far from the starting structure."]}, "run_times": {"this_property": ["r²SCAN single point with electric field gradients, 2 runs (8 atoms): 12 s (1,536 k-points) and 23 s (3,000 k-points) on 16 vCPUs (AMD EPYC).", "r²SCAN single point (8 atoms, 648 k-points): 36 s on 4 vCPUs (AMD EPYC).", "Together these used 12 vCPU-minutes."]}}